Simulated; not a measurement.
{"material": "amorphous SiO₂/largely crystalline HfO₂ with an oxide layer of 50% La and 50% Mg", "family": "dipole layers between amorphous silica and largely crystalline hafnia", "design": {"dopant": "La", "codopant": "Mg", "share": 50}, "added_cations_1e14_per_cm2": {"La": 3.63, "Mg": 3.63}, "method": "Learned potentials made this structure. NEP89 quenched the two films, and PET-MAD relaxed them, and then, with every mass set to 25 u, melted the middle of the stack at 5000 K, held it at 3200 K for 4.5 ps, cooled it to 1400 K in 9 ps and then to 100 K, and relaxed it. r²SCAN at 500 eV (PAW, Γ point, dipole correction) then relaxed it for up to 12 steps, towards 0.12 eV/Å. Atoms tagged 0 stayed where the potentials put them, and those tagged 2 moved as one body. The undoped stacks' and crystalline oxides' values were calculated beforehand in the DFT code, with the same PAW files. A threshold shift is the vacuum step of a blank, which is the same stack with a layer of HfO₂, less this stack's.", "check_against_measurements": "This method missed its check: for six elements, differences between mean shifts were 0.32 V off, where 0.25 was allowed and predicting no change gives 0.44. That supports a large change's direction, and not its size. The other quantities are unchecked.", "limits": "There is no silicon channel, gate metal or fixed charge, and the layer was put at the interface by hand. The potentials have no explicit long-range electrostatics. PET-MAD's energies favour large dipoles more than r²SCAN's do, so it probably exaggerates differences between layers. The slab's free faces can set its gap. The melt's height is fixed by an assumed volume for each oxide, which the added thickness mostly repeats.", "note": "This is one small glass. Its step scatters from glass to glass by 0.6 to 1.2 V, depending on the layer, so only the mean of many is a prediction. A state's shares are as the DFT code divides it among the atoms, and another division would give other shares.", "zero_of_the_shifts": "The blank only adds HfO₂ to HfO₂, which should shift nothing, yet its vacuum step lies 0.26 ± 0.05 V from that of the stack with no layer, for an unknown cause. So the zero of these shifts is unsure by about that much, and those from the blank were mostly more negative than the measured ones.", "threshold_shift_of_all_cells_V": {"mean": -0.512, "standard_error": 0.077, "cells": 128, "mean_from_the_stack_with_no_layer": -0.247}, "r2SCAN": {"vacuum_step_hafnia_less_silica_eV": 0.141, "slab_gap_eV": 4.241, "highest_filled_state_shares": {"Si": 0.03, "O": 0.94, "Hf": 0.0, "Mg": 0.01, "La": 0.01}, "lowest_empty_state_shares": {"Si": 0.02, "O": 0.43, "Hf": 0.3, "Mg": 0.01, "La": 0.25}, "threshold_shift_V": -0.537, "largest_force_left_eV_per_angstrom": 0.103, "dopants": {"La": {"effective_coordination_number": 5.64, "oxygen_bond_angstrom": 2.446, "share_of_its_oxygens_on_Si": 0.48, "share_of_its_oxygens_on_Hf": 0.74}, "Mg": {"effective_coordination_number": 4.7, "oxygen_bond_angstrom": 2.02, "share_of_its_oxygens_on_Si": 0.56, "share_of_its_oxygens_on_Hf": 0.5}}, "Si_O_Si_bridges": 40, "oxygens_on_one_Si": 16, "O_O_bonds": 0}, "structure_from_the_learned_potentials": {"cell_angstrom": [10.5, 10.5, 30.0], "elements": "Si O O Si Si Si Si O O Si Si O Si O O O O O O Si O O Si O O O O Si O Si O Si O O O O O O Si O O O Si O Si O Si Si O Si O Si Si O O Si O O O O O O O Si O Si O O O O O O O O O O Hf O O O O O O Hf Hf O Hf Hf Hf Hf O Hf O O Hf Hf Hf O O O O O O Hf Hf O O O O O O O Hf O O Hf O O O O O Hf O Hf O O O O O O O Hf O Hf O Hf Hf O O O Hf O Hf Hf O O O Mg O La Mg O Mg O La O La Mg O O O La", "tags": "111001111100101010001101100110101000101010111000011100101001101101110101111211211211111112111211211121221121112122111221211122121221121121112211111111111111111111", "positions_angstrom": [[7.615, 10.422, 15.872], [3.34, 5.078, 10.682], [1.909, 9.627, 11.314], [3.596, 3.694, 6.778], [5.059, 10.08, 8.598], [4.553, 5.914, 14.84], [0.265, 6.366, 13.223], [10.258, 1.263, 12.126], [0.393, 1.905, 14.692], [9.511, 9.042, 13.627], [6.963, 6.134, 8.365], [6.933, 4.547, 8.656], [9.281, 0.261, 11.281], [4.485, 0.013, 5.387], [5.69, 5.995, 11.522], [4.47, 0.942, 7.901], [9.705, 7.448, 13.944], [0.477, 1.61, 8.045], [4.698, 9.013, 7.45], [1.615, 8.083, 7.236], [9.0, 3.843, 17.541], [10.041, 5.832, 9.565], [4.222, 6.594, 6.73], [10.224, 5.19, 12.231], [8.485, 3.945, 10.646], [10.227, 4.294, 7.387], [6.672, 10.283, 8.764], [2.345, 8.404, 12.191], [5.597, 3.379, 12.618], [5.058, 1.201, 6.384], [2.262, 1.315, 13.069], [3.952, 9.093, 5.986], [9.948, 10.494, 9.84], [4.401, 7.62, 5.45], [2.312, 8.982, 6.027], [0.42, 6.954, 7.164], [1.177, 7.29, 12.3], [8.428, 6.353, 7.662], [3.063, 3.821, 9.689], [5.656, 6.439, 7.473], [9.243, 9.308, 12.08], [4.059, 3.789, 8.325], [5.115, 2.405, 11.457], [3.562, 2.56, 10.708], [7.402, 3.324, 9.604], [4.502, 2.638, 5.934], [7.608, 0.792, 7.865], [0.862, 3.185, 7.862], [8.03, 2.126, 8.737], [6.799, 7.133, 11.166], [3.618, 7.566, 11.544], [9.266, 5.353, 10.924], [9.959, 5.845, 7.903], [2.048, 3.235, 6.762], [7.813, 0.817, 11.285], [10.395, 0.1, 8.298], [6.814, 7.239, 9.545], [1.39, 3.783, 9.288], [3.802, 5.15, 6.129], [4.515, 9.951, 10.062], [5.01, 0.897, 12.067], [8.996, 0.065, 7.436], [1.026, 5.634, 14.427], [4.1, 6.049, 11.756], [0.916, 9.347, 8.037], [0.714, 0.996, 13.38], [6.058, 2.659, 10.196], [6.464, 8.521, 11.91], [6.688, 1.162, 6.549], [8.241, 6.48, 11.494], [2.917, 7.122, 7.645], [3.845, 5.65, 13.338], [4.233, 2.625, 20.192], [1.569, 0.731, 20.377], [6.702, 8.282, 20.611], [6.856, 0.17, 24.613], [7.689, 2.788, 18.74], [5.934, 5.063, 14.876], [8.786, 5.946, 22.973], [1.514, 3.481, 19.997], [10.011, 5.506, 19.688], [10.05, 3.906, 22.231], [10.303, 9.052, 17.416], [3.024, 0.824, 18.885], [0.373, 4.202, 18.5], [6.262, 2.832, 17.35], [10.043, 0.325, 18.352], [6.131, 6.405, 19.635], [0.357, 2.264, 21.28], [5.383, 5.747, 23.482], [6.581, 4.071, 19.732], [5.702, 2.215, 21.626], [4.955, 7.921, 18.827], [3.696, 9.338, 23.441], [5.908, 9.98, 19.907], [10.421, 5.852, 21.671], [7.722, 7.525, 22.266], [4.107, 5.325, 19.829], [4.538, 2.568, 15.056], [1.925, 5.67, 18.383], [6.768, 4.748, 24.456], [2.741, 7.621, 16.706], [0.488, 7.447, 22.736], [5.616, 9.789, 23.422], [2.801, 7.42, 19.23], [4.111, 0.007, 20.618], [7.53, 2.613, 22.523], [6.341, 6.02, 21.677], [1.306, 0.899, 17.636], [3.509, 7.682, 21.049], [2.108, 2.41, 22.357], [10.18, 6.383, 17.103], [2.86, 0.481, 22.185], [6.181, 7.817, 23.593], [8.164, 3.743, 14.961], [4.689, 8.752, 17.004], [8.551, 0.75, 16.981], [6.501, 0.202, 21.805], [4.742, 4.033, 22.459], [9.223, 7.451, 20.909], [3.629, 6.478, 23.984], [3.093, 4.112, 21.272], [6.778, 1.345, 19.789], [9.738, 7.548, 18.812], [8.664, 9.204, 22.884], [10.008, 0.738, 22.328], [9.707, 2.223, 19.432], [9.02, 2.334, 24.562], [6.653, 9.248, 16.46], [1.956, 5.572, 21.95], [4.576, 1.224, 23.009], [6.352, 3.094, 14.432], [8.434, 9.645, 14.675], [8.298, 0.862, 23.443], [9.427, 9.674, 19.806], [10.31, 9.174, 21.641], [8.422, 3.989, 23.658], [5.712, 5.531, 17.727], [0.998, 7.901, 19.929], [7.819, 6.885, 18.553], [2.579, 7.605, 22.74], [1.574, 9.536, 22.489], [4.784, 3.864, 18.438], [1.579, 5.989, 16.391], [5.076, 0.083, 18.13], [1.002, 3.933, 16.535], [3.592, 2.394, 17.674], [6.335, 10.229, 10.894], [2.904, 8.836, 13.675], [2.498, 3.255, 14.618], [5.008, 1.387, 16.555], [3.994, 10.209, 15.78], [9.762, 3.065, 15.775], [2.879, 9.365, 18.32], [1.694, 9.634, 15.989], [4.985, 7.45, 15.217], [5.058, 9.513, 13.75], [3.112, 0.563, 11.229], [6.648, 1.012, 15.12], [0.377, 9.929, 13.943], [3.453, 5.192, 15.796], [7.745, 5.691, 16.44]]}, "structure_after_r2SCAN": {"cell_angstrom": [10.5, 10.5, 30.0], "elements": "Si O O Si Si Si Si O O Si Si O Si O O O O O O Si O O Si O O O O Si O Si O Si O O O O O O Si O O O Si O Si O Si Si O Si O Si Si O O Si O O O O O O O Si O Si O O O O O O O O O O Hf O O O O O O Hf Hf O Hf Hf Hf Hf O Hf O O Hf Hf Hf O O O O O O Hf Hf O O O O O O O Hf O O Hf O O O O O Hf O Hf O O O O O O O Hf O Hf O Hf Hf O O O Hf O Hf Hf O O O Mg O La Mg O Mg O La O La Mg O O O La", "tags": "111001111100101010001101100110101000101010111000011100101001101101110101111211211211111112111211211121221121112122111221211122121221121121112211111111111111111111", "positions_angstrom": [[7.696, 10.169, 15.875], [3.376, 4.988, 10.702], [1.948, 9.474, 11.269], [3.596, 3.694, 6.778], [5.059, 10.08, 8.598], [4.639, 5.705, 14.828], [0.378, 6.201, 13.206], [10.252, 1.135, 12.181], [0.516, 1.644, 14.727], [9.602, 8.873, 13.584], [6.963, 6.134, 8.365], [6.933, 4.547, 8.656], [9.287, 0.163, 11.295], [4.485, 0.013, 5.387], [5.767, 5.869, 11.49], [4.47, 0.942, 7.901], [9.807, 7.284, 13.888], [0.477, 1.61, 8.045], [4.698, 9.013, 7.45], [1.615, 8.083, 7.236], [9.142, 3.494, 17.56], [10.062, 5.826, 9.555], [4.222, 6.594, 6.73], [10.292, 5.084, 12.179], [8.516, 3.912, 10.62], [10.227, 4.294, 7.387], [6.672, 10.283, 8.764], [2.446, 8.281, 12.159], [5.518, 3.263, 12.666], [5.058, 1.201, 6.384], [2.298, 1.19, 12.982], [3.952, 9.093, 5.986], [9.963, 10.477, 9.842], [4.401, 7.62, 5.45], [2.312, 8.982, 6.027], [0.42, 6.954, 7.164], [1.336, 7.114, 12.322], [8.428, 6.353, 7.662], [3.071, 3.763, 9.692], [5.656, 6.439, 7.473], [9.268, 9.188, 12.056], [4.059, 3.789, 8.325], [5.105, 2.316, 11.456], [3.57, 2.468, 10.666], [7.399, 3.322, 9.604], [4.502, 2.638, 5.934], [7.608, 0.792, 7.865], [0.862, 3.185, 7.862], [8.03, 2.126, 8.737], [6.842, 7.046, 11.174], [3.728, 7.462, 11.512], [9.311, 5.306, 10.908], [9.959, 5.845, 7.903], [2.048, 3.235, 6.762], [7.815, 0.709, 11.294], [10.395, 0.1, 8.298], [6.838, 7.224, 9.558], [1.39, 3.783, 9.288], [3.802, 5.15, 6.129], [4.52, 9.887, 10.048], [5.04, 0.798, 12.046], [8.996, 0.065, 7.436], [1.084, 5.42, 14.413], [4.178, 5.942, 11.754], [0.916, 9.347, 8.037], [0.782, 0.81, 13.36], [6.075, 2.658, 10.232], [6.493, 8.418, 11.936], [6.688, 1.162, 6.549], [8.294, 6.424, 11.5], [2.917, 7.122, 7.645], [3.935, 5.537, 13.324], [4.371, 2.251, 20.217], [1.718, 0.366, 20.42], [6.802, 7.911, 20.636], [6.995, -0.211, 24.632], [7.815, 2.417, 18.734], [6.009, 4.825, 14.875], [8.924, 5.566, 22.992], [1.664, 3.105, 20.006], [10.183, 5.151, 19.684], [10.189, 3.525, 22.251], [10.399, 8.739, 17.424], [3.145, 0.483, 18.919], [0.534, 3.839, 18.51], [6.38, 2.495, 17.357], [10.128, -0.02, 18.377], [6.235, 6.057, 19.664], [0.489, 1.889, 21.305], [5.522, 5.366, 23.502], [6.73, 3.711, 19.733], [5.841, 1.842, 21.649], [5.058, 7.549, 18.792], [3.835, 8.957, 23.46], [6.04, 9.625, 19.928], [10.557, 5.477, 21.69], [7.861, 7.144, 22.286], [4.216, 4.953, 19.858], [4.635, 2.298, 15.098], [2.049, 5.354, 18.363], [6.907, 4.367, 24.476], [2.785, 7.374, 16.63], [0.627, 7.066, 22.756], [5.755, 9.408, 23.442], [2.93, 7.063, 19.264], [4.252, -0.358, 20.641], [7.668, 2.232, 22.542], [6.478, 5.636, 21.691], [1.397, 0.577, 17.69], [3.659, 7.3, 21.072], [2.246, 2.029, 22.377], [10.26, 6.092, 17.098], [2.999, 0.1, 22.204], [6.32, 7.436, 23.612], [8.232, 3.441, 14.978], [4.739, 8.463, 17.022], [8.594, 0.44, 17.045], [6.64, -0.179, 21.825], [4.88, 3.652, 22.479], [9.356, 7.074, 20.93], [3.768, 6.097, 24.004], [3.222, 3.72, 21.314], [6.911, 0.99, 19.809], [9.856, 7.209, 18.839], [8.803, 8.823, 22.903], [10.147, 0.357, 22.347], [9.834, 1.864, 19.468], [9.159, 1.953, 24.581], [6.7, 8.996, 16.39], [2.095, 5.192, 21.97], [4.715, 0.843, 23.028], [6.406, 2.864, 14.423], [8.572, 9.452, 14.69], [8.437, 0.481, 23.463], [9.565, 9.307, 19.835], [10.449, 8.8, 21.675], [8.561, 3.608, 23.677], [5.825, 5.178, 17.75], [1.127, 7.531, 19.956], [7.938, 6.547, 18.596], [2.718, 7.224, 22.76], [1.713, 9.156, 22.508], [4.912, 3.512, 18.477], [1.649, 5.729, 16.39], [5.191, -0.242, 18.164], [1.116, 3.663, 16.512], [3.691, 2.072, 17.71], [6.337, 10.116, 10.905], [3.015, 8.757, 13.622], [2.61, 3.02, 14.621], [5.097, 1.093, 16.586], [4.04, 9.972, 15.837], [9.867, 2.807, 15.772], [2.995, 9.023, 18.352], [1.752, 9.392, 15.986], [5.067, 7.226, 15.228], [5.171, 9.36, 13.817], [3.134, 0.434, 11.22], [6.735, 0.755, 15.104], [0.488, 9.73, 13.87], [3.534, 4.961, 15.759], [7.839, 5.354, 16.495]]}, "run_times": ["melt and quench of 2 cells with the learned potential PET-MAD, 64 runs (162 atoms): 2,331 to 4,431 s each on 4 vCPUs (AMD EPYC, Intel Xeon).", "r²SCAN relaxation, 128 runs (162 atoms): 132 to 919 s each on 16 vCPUs (AMD EPYC, Intel Xeon).", "HSE06 single point, 4 runs (162 atoms): 407 to 680 s each on 16 vCPUs (AMD EPYC, Intel Xeon)."]}